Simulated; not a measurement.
{"formula": "Ti5Ga4", "space_group": "P6_3/mcm", "property": "a calculation that gave no result", "of": {"calculation": "magnetocrystalline anisotropy", "settings": {"functional": "r2SCAN", "self-consistent": false}}, "method": {"name": "magnetocrystalline anisotropy, for the crystal as relaxed in r²SCAN", "program": "dft"}, "notes": ["The remaining notes are on the crystal's structure and ground state.", "r²SCAN can give a metal moments that are too large, or that the real one lacks, and can choose the wrong order."], "caution": "The crystal's structure or ground state is in some doubt; see the notes after the results.", "structure": {"cell": {"a": 7.831, "c": 5.423}, "sites": [["Ti", "4d", "1/3", "2/3", 0], ["Ti", "6g", 0.2807, 0, 0.25], ["Ga", "2b", 0, 0, 0], ["Ga", "6g", 0.6196, 0, 0.25]], "relaxed_in": "r²SCAN", "starting_structure": "a measured one from the Crystallography Open Database"}, "ground_state": {"method": "r²SCAN", "program": "dft", "energy_above_hull_meV_per_atom": 18, "magnetic_order": "ferromagnetic", "kind_of_order_is_decided_in_this_method": false}, "notes_on_the_results": {"notes": ["The anisotropy is not settled, since the spins' response to spin–orbit coupling could not be solved.", "The remaining notes are on the crystal's structure and ground state.", "The magnetic order is undecided, since the lowest states are too close to rank with confidence."]}, "run_times": {"this_calculation": ["r²SCAN single point with force-theorem magnetic anisotropy, stopped by an error (18 atoms, 175 k-points, spin-polarised): 43 s on 16 vCPUs (AMD EPYC)."]}}